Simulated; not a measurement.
{"formula": "TeO2", "space_group": "P4_12_12", "property": "point defect", "of": {"defect": "interstitial O"}, "method": {"name": "r²SCAN supercell at one k-point, searched from several starting structures in PBEsol, corrected for its size, and set against HSE06's band edges, with the energies of the states that are stable or nearly so from a larger supercell of 96 atoms", "program": "VASP 6.6.1, with our DFT code for the band edges and the permittivity, and pydefect 0.10.1 for the correction", "known_error": "This sort of defect wasn't checked systematically, but donors' levels deeper than 0.1 eV were 0.4 eV from measured ones on average, and anion vacancies' 0.6 eV; formation energies were 0.5 eV off for Schottky and Frenkel pairs, nearly all in halides, and a like calculation of neutral oxygen vacancies was 0.8 eV off; those tests had no larger supercell."}, "notes": ["Charges from 0 to −2 were calculated, in a supercell of 48 atoms whose images lie 9.7 Å apart. There, at one mean-value k-point, away from Γ, VASP relaxed 13 defect structures with PBEsol, and then, with r²SCAN, the best at each charge that the defect held. A relaxation stops, often at its first step in the second functional, once it is predicted to gain under 4 meV more in the first or 8 meV in the second, and that gain is counted. One that runs out of steps may have up to 50 meV left. The size correction (after Kumagai and Oba) uses a static permittivity of 20 to 24 by axis.", "The remaining notes are on the crystal's structure and ground state.", "The gap in r²SCAN is typically 20 to 30% too narrow, by our tests."], "caution": "Some of these results are doubtful; see the notes after them.", "structure": {"cell": {"a": 4.845, "c": 7.704}, "sites": [["Te", "4a", 0.0299, 0.0299, 0], ["O", "8b", 0.1388, 0.262, 0.184]], "relaxed_in": "r²SCAN", "starting_structure": "a measured one from the Crystallography Open Database"}, "values": {"host_band_gap_eV": 4.16, "stable_charges": [0, -2], "further_charges_may_be_stable": true, "transition_levels": [{"charges": "0/-2", "above_valence_band_eV": 1.69, "below_conduction_band_eV": 2.47}], "formation_energy_with_fermi_level_at_valence_band_top_eV": {"0": 2.25, "-2": 5.63}, "formation_energy_with_fermi_level_in_mid_gap_eV": 1.48, "growth_for_these_energies": {"favours_the_defect": "most", "chemical_potentials_from_elements_at_0_K_eV": {"O": -1.1}, "in_equilibrium_with": ["O₂ gas at 1000 K and 1 bar"]}, "opposite_growth": {"chemical_potentials_from_elements_at_0_K_eV": {"O": -1.58}, "in_equilibrium_with": ["elemental Te"], "adds_to_formation_energy_eV": 0.48}}, "ground_state": {"method": "r²SCAN", "program": "our DFT code", "energy_above_hull_meV_per_atom": 0, "magnetic_order": "none"}, "notes_on_the_results": {"notes": ["Aligned by the mean electrostatic potential, HSE06's valence-band top lies 0.50 eV below r²SCAN's, and its conduction-band bottom 0.25 eV above r²SCAN's, whose gap is 3.41 eV with the supercell's settings. These values leave out spin–orbit coupling, which narrows the ground state's gap by 0.09 eV. Unless it is said below, a deep level stays put while those edges move, so its depth changes by that edge's shift.", "With r²SCAN, VASP also relaxed the states that are stable or nearly so in a larger supercell, of 96 atoms whose images lie 12.4 Å apart, and corrected them likewise. That changed their energies by 0.00 eV at 0, −0.05 eV at −1, +0.02 eV at −1 with the hole trapped and −0.33 eV at −2. The results include those changes, while the structures, the relaxation that follows a capture and any other state's energy are the first cell's. Counting from the valence-band top, the first cell alone gave (0/−2) at 1.86 eV. A still larger cell might move (0/−2) and the formation energy by up to as much again, either way.", "The level (0/−2) takes more than one electron at once (negative U), and there the charge −1 lies 0.49 eV higher with its hole self-trapped (and its self-interaction taken out).", "At a charge of −2, it has 3 Te at 1.95 to 2.34 Å and 1 O at 2.35 Å, and one O atom has moved 0.9 Å away from it. At a charge of 0, it has 1 Te at 1.78 Å.", "From its element at 0 K, whatever else that would form, it costs 1.10 eV less.", "The following capture's numbers are only for information, and aren't settled, since one of its two states is never stable. At a charge of −1 the defect can capture an electron from the conduction-band bottom, which frees 2.96 eV. The atoms then move, by 6.0 amu^½ Å in mass-weighted distance, and give 1.12 eV to phonons, so the emission peaks at 1.84 eV. Of that relaxation, 0.35 eV is the correction for the cell's size, mostly for the ions' polarisation beyond it. The motion and its forces are only those within the cell. By the forces that set off that motion, the phonons' mean energy is 61 meV, and so the Huang–Rhys factor is 18. That makes the band 0.62 eV wide at half its height in the cold, and 0.68 eV at 300 K. The two states' parabolas cross 0.76 eV up, which is the classical barrier to capture without light. Any error in HSE06's gap passes into these energies. This capture is at the level (−1/−2), 1.20 eV above the valence-band top and 2.96 eV below the conduction-band bottom. That isn't among the levels above, since the state at a charge of −1 misses being stable by 0.49 eV where it comes nearest. In that state the hole traps itself. 27% of its orbital is on one Te, with 40% in all on three O nearby. The Te's 5 bonds to O, of 1.88 to 2.45 Å, change by between −0.46 and +0.03 Å. Another bond of 2.12 Å, between one O and one Te, lengthens by 0.49 Å.", "No run was made at a positive charge, since the search stops where PBEsol shows no level of the defect's own for more holes, so such a state isn't ruled out.", "With the Fermi level at the valence-band top, the formation energy is 4.43 eV at a charge of −1. By these runs that charge is never stable.", "O₂ is taken as no richer than at 1000 K and 1 bar, and all else is at 0 K. With the Fermi level less than 1.34 eV below the conduction-band bottom its energy is below zero, so it would form until it had pushed the Fermi level back.", "Only the nearest neighbours are listed, so longer bonds may be left out. HSE06 often makes so wide a gap too narrow, by a few tenths of an eV or, in the widest, by over 2 eV, so levels may lie further from one edge or both than is given, and one just inside the true gap may be missed. The edges' error also passes into the formation energies of charged states, and of those with a shallow or localised carrier.", "Another form of this crystal is 1 meV per atom lower, so this one may be unstable to a distortion that this supercell can't hold."]}, "run_times": {"this_property": ["Our DFT code, r²SCAN single point (12 atoms, 75 k-points): 4 s on 4 vCPUs (AMD EPYC).", "Our DFT code, HSE06 single point with band energies (12 atoms, 32 k-points, bands at 2 k-points): 31 s on 16 vCPUs (Intel Xeon).", "Our DFT code, r²SCAN single point with band energies (12 atoms, 108 k-points, bands at 4 k-points): 9 s on 4 vCPUs (Intel Xeon).", "Our DFT code, r²SCAN DFPT Γ-point phonons, permittivity and Born charges with their ground state (12 atoms, 75 k-points, 75-point k-mesh for the density and further k-points of its own for the field's response): 18 s on 16 vCPUs (AMD EPYC).", "pydefect, finite-size charge corrections, 18 runs: 1 to 3 s each on 4 vCPUs (AMD EPYC), summing to 42 s.", "Its runs, timed or not, include those on the perfect crystal, and any on an element, but not those behind its hull of competing phases."]}}